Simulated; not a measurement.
{"formula": "CaMn2SbO4", "space_group": "C2/c", "property": "electric field gradients and quadrupole couplings", "method": {"name": "r²SCAN+U (U = 1.7 eV on Mn)", "program": "dft", "known_error": "In our tests on 74 crystals, none a known magnet or with a U, 83 quadrupole couplings lay typically 10% from the measured ones, but small ones can be far off, and in four salts with nearly degenerate d orbitals Fe's Mössbauer splittings were mostly 1.6 to 3 times too large."}, "notes": ["The gradients are for atoms at rest. Vzz is the tensor's principal value of largest size. A coupling is the size of eQVzz/h, for the isotope's tabulated quadrupole moment Q (Stone, IAEA, INDC(NDS)-0833, 2021). A site's number counts its element's sites in the structure's order.", "Spin–orbit coupling is left out, which can move the gradients at and beside Sb. In our tests it moved some heavy elements' by next to nothing, and Bi's in Bi₂Se₃ by over half.", "The gradients are those of the magnetic state, whose order, uneven filling of the orbitals or slight distortion can give a site a gradient or an asymmetry that the structure's symmetry forbids. Where it makes a site's atoms differ, the largest is given. An NQR line leaves out the hyperfine field of that order, which would split it.", "The remaining notes are on the crystal's structure and ground state.", "r²SCAN+U can choose the wrong magnetic order, or give one to a crystal that really has none."], "caution": "The crystal's structure or ground state is in some doubt; see the notes after the results.", "values": {"sites": {"Ca": {"Vzz_1e21_V_per_m2": 3.39, "asymmetry": 0.8, "isotope": "43Ca", "quadrupole_coupling_size_MHz": 3.35, "highest_NQR_line_MHz": 0.668}, "Mn1": {"Vzz_1e21_V_per_m2": -6.94, "asymmetry": 0.32, "isotope": "55Mn", "quadrupole_coupling_size_MHz": 55.4, "highest_NQR_line_MHz": 16.3}, "Mn2": {"Vzz_1e21_V_per_m2": 13.5, "asymmetry": 0.49, "isotope": "55Mn", "quadrupole_coupling_size_MHz": 107, "highest_NQR_line_MHz": 30.9}, "Sb": {"Vzz_1e21_V_per_m2": -44.5, "asymmetry": 0.08, "Vzz_axis": "at 88° to its shortest bond (to O)", "isotope": "121Sb", "quadrupole_coupling_size_MHz": 584, "highest_NQR_line_MHz": 175}, "O1": {"Vzz_1e21_V_per_m2": 3.41, "asymmetry": 0.74, "isotope": "17O", "quadrupole_coupling_size_MHz": 2.11, "highest_NQR_line_MHz": 0.583}, "O2": {"Vzz_1e21_V_per_m2": 3.25, "asymmetry": 0.45, "isotope": "17O", "quadrupole_coupling_size_MHz": 2.01, "highest_NQR_line_MHz": 0.583}}}, "structure": {"cell": {"a": 8.833, "b": 9.066, "c": 6.571, "beta": 125.39}, "sites": [["Ca", "4c", 0.25, 0.25, 0], ["Mn", "4a", 0, 0, 0], ["Mn", "4d", 0.25, 0.25, 0.5], ["Sb", "4b", 0, 0.5, 0], ["O", "8f", 0.0311, 0.2486, 0.5364], ["O", "8f", 0.2001, 0.0116, 0.3869]], "relaxed_in": "r²SCAN+U (U = 1.7 eV on Mn)", "starting_structure": "a calculated one from the Alexandria database"}, "ground_state": {"method": "r²SCAN+U", "program": "dft", "energy_above_hull_meV_per_atom": 288, "magnetic_order": "ferrimagnetic", "kind_of_order_is_decided_in_this_method": false}, "notes_on_the_results": {"notes": ["Among the atoms of Sb, Vzz lies along 2 different directions.", "By Löwdin's projections, Sb's p orbital along the axis of Vzz holds 1.10 electrons, and the two across it 0.61 each on average. These counts move charge from anions to cations, so they compare only between sites with like neighbours, and to about 0.03 electron. In our tests such counts followed large changes of a gradient, but not always those of about 10%.", "At Ca, Mn1, Mn2, O1 and O2, a coarser mesh of k-points may change the gradient by up to a quarter, or by 0.04 × 10²¹ V/m² where it is small.", "The remaining notes are on the crystal's structure and ground state.", "Its opposed Mn moments are equal, as in an antiferromagnet, and it counts as ferrimagnetic only because no symmetry relates their sites.", "The electrons with a U may settle in several states, and this is the lowest that a search found in this cell.", "The crystal comes out as a metal with its U, which suits insulators: a U favours moments, and an order of charges or orbitals that would open a gap can be missed."]}, "run_times": {"this_property": ["r²SCAN+U single point with electric field gradients, 2 runs (16 atoms, spin-polarised): 63 s (441 k-points) and 2.0 min (891 k-points) on 16 vCPUs (AMD EPYC).", "r²SCAN+U single point (16 atoms, 480 k-points, spin-polarised): 86 s on 16 vCPUs (AMD EPYC).", "Together these used 73 vCPU-minutes."]}}